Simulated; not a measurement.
{"formula": "LiNbO3", "space_group": "R3c", "property": "the electronic and static permittivities, Born charges and optical vibrations at Γ", "method": {"name": "the dielectric response, starting from the crystal as relaxed in r²SCAN", "program": "our DFT code", "run_in": "r²SCAN", "as_run": ["Our DFT code calculated the response to a field and the vibrations at Γ by perturbation theory in r²SCAN, for the relaxed crystal."], "by_quantity": ["birefringence: r²SCAN, of the electrons alone, at long wavelengths; in size", "refractive index: r²SCAN, of the electrons alone, at long wavelengths"], "in_general": "Perturbation theory gives the electronic permittivity and, except in most magnets, the Born charges. Where it can't take the ground state's functional, another stands in. Harmonic vibrations give the ions' part. Against measurements, r²SCAN's electronic permittivity was typically 5% off (HSE06's 2%), at worst 31% high or 66% low, and the top frequency 3%. Across 120 crystals, r²SCAN's static permittivity was typically 4% off below 20, and 21% above. Our DFT code gives the electrons' response and force constants. A repeat uses VASP. Our own scripts take slopes where runs give only forces or Berry phases, impose symmetry and sum rules, find the modes, and apply Gonze and Lee's formulas."}, "notes": ["Our DFT code calculated the response to a field and the vibrations at Γ by perturbation theory in r²SCAN, for the relaxed crystal."], "structure": {"cell": {"a": 5.138, "c": 13.885}, "sites": [["Li", "6a", 0, 0, 0], ["Nb", "6a", 0, 0, 0.218], ["O", "18b", 0.0448, 0.3436, 0.281]], "relaxed_in": "r²SCAN", "starting_structure": "a measured one from the Crystallography Open Database"}, "values": {"electronic_permittivity": 4.9, "static_permittivity": 34.4, "refractive_index": 2.214, "birefringence": 0.057, "lowest_optical_vibration_at_Γ_in_cm⁻¹": 156, "highest_vibration_at_Γ_without_the_longitudinal_shift_in_cm⁻¹": 889, "highest_vibration_at_Γ_with_the_longitudinal_shift_in_cm⁻¹": 889}, "notes_on_the_results": {"notes": ["Electronic permittivity ε∞, with the ions held: 4.99 in the plane of a and b and 4.73 along c, with a mean of 4.90. Well below the gap and above the vibrations, the mean gives a refractive index of 2.214, and the birefringence is 0.057, with the lower index for a field along c.", "Born charges in e, as means over directions: Li +1.14, Nb +6.91, O −2.68 (principal values −5.12, −1.56 and −1.38). For a shift and a field along c they are +1.03, +6.47 and −2.50.", "Static permittivity, with the ions free and the cell held: 39.4 in the plane of a and b and 24.2 along c, with a mean of 34.4. Of the 29.5 that the ions add to the mean, 13.2 comes from the vibration at 156 cm⁻¹ (kinetic energy 70% O and 27% Nb), 5.55 from that at 252 cm⁻¹ (67% O, 20% Nb and 12% Li) and 4.12 from that at 267 cm⁻¹ (87% O). The polar vibrations' mean frequency, weighted by what each adds and taken over inverse squares, is 201 cm⁻¹.", "Optical vibrations at Γ, without the longitudinal shift, run from 156 to 889 cm⁻¹, and number 27. The lowest one's kinetic energy is 70% O and 27% Nb, and the highest one's 99% O. With the field that a long polar wave brings, the polar vibrations reach 864 cm⁻¹ at most, so the highest frequency is still the 889 of one that isn't polar."]}, "run_times": {"this_calculation": ["Our DFT code, r²SCAN DFPT Γ-point phonons, permittivity and Born charges with their ground state (10 atoms, 108 k-points, 144-point k-mesh for the field's response in a reduced basis, 600-point k-mesh for the sum of the electric susceptibility): 69 s on 16 vCPUs (AMD EPYC)."]}}